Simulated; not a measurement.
{"material": "amorphous C₆₁Si₂₆N₁₃ at 2.732 g/cm³", "nominal_atomic_percent": {"C": 61.0, "N": 13.0, "Si": 26.0}, "how_its_cells_were_made": "Learned potentials (NEPs) cooled 6 melts of about 100 atoms (starting temperature 4300 to 4500 K) at 9.7 to 38 K/ps, at the stated density. Of several coolings of each, the amorphous one of lowest energy was annealed by the learned potential PET-MAD. The amorphous ones were 5 from NEP89. VASP, in r²SCAN+rVV10 without spin, then relaxed each glass's atoms at 0 K. Springs hindered gas molecules from forming while it was hot. The density is an input. So fast a quench leaves far more dangling bonds than a real film has, and the composition may really crystallise or unmix.", "remarks": ["Some of these results are doubtful; see the notes after them."], "cell": "Number 1 of 5. One cell's values scatter about the glass's.", "atoms_in_the_cell": {"C": 61, "N": 14, "Si": 26}, "structure": {"method": "A learned potential's quench, last relaxed in r²SCAN+rVV10 by our DFT code.", "cubic_cell_side_angstrom": 10.028, "positions_angstrom": {"C": [[7.27, 7.94, 7.89], [4.43, 6.39, 5.22], [0.12, 0.98, 8.15], [0.43, 8.68, 3.51], [9.69, 4.8, 2.04], [1.97, 7.65, 6.89], [0.12, 9.93, 7.19], [2.71, 8.89, 6.51], [5.74, 6.9, 4.59], [6.01, 8.52, 7.92], [1.0, 1.62, 5.6], [2.8, 6.53, 7.02], [0.55, 7.51, 7.26], [9.13, 1.06, 9.08], [0.51, 7.43, 2.81], [3.27, 4.13, 6.75], [2.78, 2.55, 9.74], [3.48, 7.42, 2.52], [4.31, 6.71, 6.79], [6.98, 4.56, 8.56], [5.08, 5.62, 7.49], [0.2, 0.37, 5.89], [6.82, 0.69, 8.83], [4.5, 4.36, 7.53], [4.77, 8.06, 7.35], [0.98, 9.87, 3.02], [1.94, 2.39, 2.56], [2.52, 3.69, 2.47], [0.11, 6.16, 7.34], [6.32, 3.32, 8.73], [7.08, 2.12, 8.99], [5.07, 3.26, 8.18], [1.8, 2.0, 6.78], [3.11, 2.61, 6.71], [9.75, 8.62, 7.6], [5.78, 9.92, 8.37], [8.48, 2.33, 9.24], [8.43, 8.67, 8.38], [8.11, 0.0, 9.0], [3.7, 0.41, 4.65], [6.41, 5.64, 7.84], [0.88, 5.06, 6.88], [0.49, 3.72, 9.5], [9.5, 3.2, 4.23], [8.36, 8.8, 9.93], [1.13, 1.95, 7.98], [0.16, 2.92, 5.36], [10.03, 4.01, 6.39], [4.43, 0.23, 8.06], [9.66, 8.87, 0.53], [3.13, 9.18, 5.2], [8.74, 5.7, 7.54], [7.46, 6.57, 7.3], [9.12, 3.58, 9.15], [8.74, 4.44, 6.63], [2.55, 4.73, 3.45], [8.37, 4.67, 8.65], [2.28, 5.19, 6.96], [3.86, 9.15, 7.41], [4.92, 10.0, 3.75], [1.45, 2.83, 9.13]], "N": [[6.7, 0.18, 1.61], [6.12, 1.34, 5.83], [4.95, 2.58, 1.7], [2.48, 7.73, 0.04], [8.5, 6.1, 4.5], [4.15, 5.25, 0.49], [7.71, 8.76, 5.28], [6.88, 4.46, 3.23], [3.71, 0.19, 1.14], [5.33, 7.92, 0.77], [4.78, 3.25, 4.46], [8.08, 0.64, 3.91], [7.58, 3.89, 6.05], [7.58, 7.18, 2.23]], "Si": [[5.09, 0.76, 2.02], [2.74, 5.99, 9.74], [6.39, 6.12, 3.04], [0.8, 7.54, 0.67], [3.77, 4.66, 4.8], [6.61, 0.05, 4.72], [5.89, 3.06, 3.09], [9.17, 9.51, 4.63], [0.72, 5.2, 0.61], [4.79, 6.42, 1.57], [3.68, 3.64, 1.0], [8.11, 4.42, 4.45], [3.84, 1.95, 8.31], [9.05, 6.37, 2.82], [3.68, 8.52, 1.04], [4.19, 7.97, 4.12], [7.58, 2.09, 6.36], [4.46, 1.91, 5.49], [2.04, 6.34, 2.76], [7.69, 1.41, 2.45], [9.85, 3.01, 2.47], [0.34, 0.28, 1.3], [1.94, 1.12, 3.95], [6.95, 8.47, 1.15], [2.35, 1.26, 1.02], [7.36, 7.1, 5.4]]}}, "density": {"method": "It's an input.", "g_per_cm3": 2.73}, "pressure": {"method": "The static pressure at that density, in r²SCAN+rVV10 by our DFT code.", "known_error": "It was within 1.5 GPa of VASP's in 19 films. It depends on the quench, and isn't a prediction of a deposited film's stress.", "gpa": 0.1}, "thermal_conductivity": {"method": "Calculated by the harmonic theory of Allen and Feldman, in r²SCAN+rVV10 without spin, by our plane-wave PAW DFT code. That relaxed the cell's atoms again at its volume, to 0.003 eV/Å, and found its force constants by perturbation theory, at 500 eV and the k-point (¼, ¼, ¼). They were interpolated to 4×4×4 wavevectors. The long-ranged forces of the Born charges are left out in this cell, where the filled and empty levels at that k-point, which may be a defect's, lie within 0.5 eV, and the levels there are smeared by 0.05 eV. A mode's diffusivity sums its couplings to the others by the heat flux, and we gave that sum's delta function a Gaussian's standard deviation of 2.1 meV, which is four spacings of the lower half of the modes. The modes have Bose–Einstein statistics, and the structure is frozen at every temperature. Anharmonicity, the long free paths of sound waves, any electrons' heat and a film's interfaces are left out.", "known_error": "It failed its check, and can read far too low. For 17 films of silicon nitride, silicon and carbon at room temperature, it gave a median 0.7 of the measured value, and 0.4 to 1.0 for eight in ten. It told them apart no better than one constant does. Hydrogenated silicon came out at a third of the measured value, and a bulk diamond-like carbon at under a tenth. Three carbon films read 0.8 to 1.5 at room temperature, and 0.4 to 0.9 at 100 K.", "cautions": ["Some of these results are doubtful; see the notes after them."], "at_300_k_w_per_m_k": 1.28, "along_x_y_and_z_at_300_k_w_per_m_k": [1.49, 1.73, 0.62], "by_temperature_w_per_m_k": {"100 K": 0.424, "150 K": 0.709, "200 K": 0.946, "250 K": 1.13, "300 K": 1.28, "400 K": 1.49, "500 K": 1.61, "600 K": 1.7}, "notes_on_the_results": {"cautions": ["In this cell, halving or doubling the Gaussian changes the value at 100 K by 18%."]}}, "notes_on_the_results": {"remarks": ["1 of the 6 melts ended with crystallites or stacked layers, and is left out."]}, "run_times": ["r²SCAN+rVV10 relaxation, perturbation theory and Allen–Feldman sums in our DFT code (101 atoms): 473 s on 16 vCPUs (AMD EPYC)."]}